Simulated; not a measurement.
{"formula": "Y6In2O", "space_group": "Fm-3m", "property": "surface energy and work function", "of": {"face": "(1 1 0)", "termination": "half a plane of Y, with Y2In2O at 1.72 Å beneath it as cut"}, "method": {"name": "r²SCAN on a slab", "program": "dft", "known_error": "In our r²SCAN tests on four faces of Fe and Ni, work functions were 0.25 to 1.0 eV too low, and Fe's mean surface energy matched measurement; other magnets' are untested."}, "notes": ["The slab was started in the crystal's magnetic order, and no other was tried at the face.", "The surface stress is rough: in our test on one face of a metal, it went from 0.8 to 1.9 N/m with the mesh and the thickness.", "The cut leaves half of one plane on each side, and a face that ends in a whole plane can have very different values.", "The cut breaks 18.0 Y–In (3.43 Å), 18.0 Y–Y (3.42 Å) and 6.0 Y–O (2.42 Å) bonds per nm², for the two new faces together.", "The slab is bare and stoichiometric. A learned potential (PET-OMat) chose its cut and starting positions, from which r²SCAN relaxed it. A reconstruction may have been missed, and no other thickness was tried."], "caution": "The crystal's structure or ground state is in some doubt; see the notes after the results.", "values": {"surface_energy_J_per_m2": 1.07, "work_function_eV": 3.23, "tensile_surface_stress_averaged_over_directions_N_per_m": 0.7, "outer_atoms_move_out_from_slab_middle_A": {"Y": -0.01}}, "structure": {"cell": {"a": 9.701}, "sites": [["Y", "24e", 0.2492, 0, 0], ["In", "8c", 0.25, 0.25, 0.25], ["O", "4a", 0, 0, 0]], "relaxed_in": "r²SCAN", "starting_structure": "a calculated one from the Alexandria database", "slab": {"atoms": 27, "thickness_A": 10.3, "surface_cell": {"a": 6.86, "b": 9.7, "gamma": 90.0}}}, "ground_state": {"method": "r²SCAN", "program": "dft", "energy_above_hull_meV_per_atom": 57, "magnetic_order": "ferromagnetic", "kind_of_order_is_decided_in_this_method": false}, "notes_on_the_results": {"notes": ["Another cut of this face gives 1.16 J/m², as the mean of its two sides.", "Another cut of this face gives 1.09 J/m².", "The remaining notes are on the crystal's structure and ground state.", "The magnetic order is undecided, since the lowest states are too close to rank with confidence. DFT often gives a metal weak moments that the real one lacks, so this one's may not be real."]}, "run_times": {"this_property": ["The learned potential PET-OMat, first guess at the structure, which DFT may not use (9 atoms): 8 s on 4 vCPUs (AMD EPYC).", "The learned potential PET-OMat, screening and relaxations of candidate slabs, 3 runs (at most 96 atoms): from 23 s (1 face) to 90 s (7 faces) on 16 vCPUs (AMD EPYC), summing to 2.6 min.", "r²SCAN relaxation in a fixed cell, 6 runs (spin-polarised, cell with vacuum): from 50 s (18 atoms, 36 k-points, 5 steps) to 4.5 min (27 atoms, 24 k-points, 6 steps) on 16 vCPUs (AMD EPYC), summing to 14 min.", "r²SCAN single point, 9 runs (spin-polarised): from 40 s (9 atoms, 896 k-points) to 3.1 min (36 atoms, 40 k-points, cell with vacuum) on 16 vCPUs (AMD EPYC), summing to 18 min.", "r²SCAN single point (9 atoms, 768 k-points, spin-polarised): 2.7 min on 4 vCPUs (AMD EPYC).", "Together these used 9.4 vCPU-hours.", "These runs were for 6 cuts of its faces together."]}}